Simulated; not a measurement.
{"step": "cyclo[CCHCH(O)CHCHCH]* + O* → cyclo[CCCH(O)CHCHCH]* + OH*", "face": "Ru(10-15)", "about": "Part of a network of reactions for the thermal atomic layer deposition of Ru on itself. The slab was cut from the crystal at rev-vdW-DF2's lattice (a = 2.711, c = 4.276 Å), and is 7.2 Å thick, with its lowest 50% of atoms held. It has narrow (0001) terraces, between steps of both close-packed sorts. In rev-vdW-DF2's tests of this slab with Cl, CO and an adatom, a finer k-mesh than the energies' moved an energy of adsorption by up to 0.01 eV (0.6%), a wider cell (where the site was the same) by 0.01 eV (0.6%), and more held layers by 0.13 eV (7.0%), where the percentages are of those energies' mean size.", "method": "Plane-wave PAW DFT in our DFT code. rev-vdW-DF2 made the structures and vibrations, from starts that learned potentials proposed, and r²SCAN+rVV10, optB88-vdW and RPBE are single points on those structures. optB88-vdW is close kin to rev-vdW-DF2, so their agreement shows little, and RPBE has no dispersion, so it binds large fragments too weakly. A star marks what is adsorbed. Each fragment is alone in its cell on a clean face, where a film that grows is crowded and rough. Energies are electronic, with no zero-point energy unless they say so. The slab is Ru80, with its lowest 40 atoms held, in a cell of 1.35 nm² by 22.5 Å, with a dipole correction. Its k-mesh is 2×2 shifted for structures and 3×3 for energies, which are extrapolated from a Gaussian smearing of 0.2 eV. Each energy had a search for lower electronic states. rev-vdW-DF2's also tested for a magnet, and the other methods have spin only where it found one. Wavenumbers are with the slab held still, so by the reduced mass the stretch of a bond to one of its atoms is too low, by up to about half where that atom is much the lighter. Reactants and products are each at their lowest found, and apart, from runs that aren't among those timed here. Atoms count as bonded within 1.22 times the sum of their covalent radii plus 0.1 Å, and hollows of different stacking aren't told apart.", "search": "The learned potential PET-MAD began 18 scans and 40 guesses with the bonds half made, and refined the lowest, which it also tried at 24 other places. Another learned potential climbed from 32 copies of the lowest tops. DFT tried 2 of the lowest paths, and a lower one may exist. Moves between sites and conformers are taken to be faster than the step. One calculator jumped between all these structures, which is the likely cause of any warning on its trajectory's energy.", "known_errors": ["Against 15 barriers of small molecules on Ru, Rh, Ir and NiAl, derived from measurements (three are those of functionals that match molecular beams, one of them RPBE), the mean absolute error was 0.41 eV (46% of the mean size) in rev-vdW-DF2, 0.50 (55%) in r²SCAN+rVV10, 0.35 (39%) in optB88-vdW and 0.16 (18%) in RPBE. On average rev-vdW-DF2 put the 7 from the gas 0.56 eV (77%) too low, the 5 splittings on the surface 0.29 eV (31%) too low and the 3 recombinations 0.28 eV (22%) too high. In rev-vdW-DF2, 29 differences between them of over 0.2 eV (0.87 on average) were 58% off, and 86% had the right sign. So rev-vdW-DF2 missed our pass mark (0.2 eV and 25%, with differences under 50% off and 85% right in sign). RPBE met it. Trends between faces are barely tested. No measured case had a halogen, a precursor or a large ligand, or was on Mo or a silicide.", "A random 162 steps were searched again on PET-MAD alone, about three times as hard and from another seed. In rev-vdW-DF2 its top was over 0.1 eV lower (about 14% of a typical barrier) in 24, and that much higher in 11. Only 10 of the lower ones were converged saddles that lead to the products, and those were at most 0.5 eV lower.", "As a test of the program alone, VASP made r²SCAN+rVV10 single points on the same structures for 1099 steps of smaller fragments without spin. Its barriers differed from our DFT code's by a mean 0.004 eV (0.6% of their mean size), and by at most 0.03."], "outcome": "The top is a saddle that was converged on DFT's forces, with a negative curvature along its mode. DFT relaxations from its two sides gave the structures before and after it. Those could stop at 0.05 eV/Å, so either may be a shelf and no true minimum.", "top_above_the_reactants_eV": {"rev-vdW-DF2": 1.26, "r²SCAN+rVV10": 1.32, "optB88-vdW": 1.39, "RPBE": 1.44, "range": "0.18 eV, 13% of their mean size (0.13 eV without RPBE)"}, "reaction_energy_eV": {"rev-vdW-DF2": -0.06, "r²SCAN+rVV10": -0.1, "optB88-vdW": 0.01, "RPBE": -0.02, "range": "0.11 eV, of values near zero (0.11 eV without RPBE)", "signs": "too near zero to tell"}, "rates": {"about": "By transition-state theory, at kT/h over the highest in free energy of the top and the two sides, with no tunnelling, diffusion or count of equivalent paths. Where two fragments meet, a constant is per site, and is to be multiplied by both coverages. The adsorbate's atoms vibrate harmonically on a rigid slab, with imaginary modes and those under 50 cm⁻¹ raised to that, which understates the entropy of what is loosely bound.", "°C": [200, 300, 400], "forward": {"rev-vdW-DF2_zero_point_change_to_the_top_eV": -0.16, "rev-vdW-DF2_prefactor_over_the_top_at_300_°C_per_s": "1.4e+13", "log10_rate_constant_per_s": {"rev-vdW-DF2": [1.3, 3.5, 5.0], "r²SCAN+rVV10": [0.7, 2.9, 4.5], "optB88-vdW": [-0.1, 2.3, 4.0], "RPBE": [-0.6, 1.9, 3.6], "range": [1.9, 1.6, 1.4], "range_without_RPBE": [1.4, 1.2, 1.0]}}, "backward": {"rev-vdW-DF2_zero_point_change_to_the_top_eV": -0.14, "rev-vdW-DF2_prefactor_over_the_top_at_300_°C_per_s": "4.3e+12", "log10_rate_constant_per_s": {"rev-vdW-DF2": [0.0, 2.3, 3.8], "r²SCAN+rVV10": [-1.0, 1.4, 3.1], "optB88-vdW": [-0.6, 1.7, 3.4], "RPBE": [-1.5, 1.0, 2.7], "range": [1.5, 1.3, 1.1], "range_without_RPBE": [1.0, 0.9, 0.7]}}}, "in_rev-vdW-DF2": {"apart": {"cyclo[CCHCH(O)CHCHCH]*": "O to 2 Ru; C to 1 Ru (×4); C to 3 Ru", "O*": "O to 2 Ru", "OH*": "O to 2 Ru", "cyclo[CCCH(O)CHCHCH]*": "O to 2 Ru; C to 2 Ru (×2); C to 1 Ru (×3)"}, "along_the_path": {"before": {"eV_against_the_top_on_the_structures_mesh": -1.32, "parting_C4–H5_Å": 1.16, "forming_H5–O13_Å": 2.99, "bonded": "O to 2 Ru (×2); C to 2 Ru (×3); H to 1 Ru; C to 1 Ru (×2)"}, "top": {"eV_against_the_top_on_the_structures_mesh": 0.0, "parting_C4–H5_Å": 1.5, "forming_H5–O13_Å": 1.38, "bonded": "O to 2 Ru (×2); C to 2 Ru (×2); H to 1 Ru; C to 1 Ru (×3)"}, "after": {"eV_against_the_top_on_the_structures_mesh": -1.22, "parting_C4–H5_Å": 3.57, "forming_H5–O13_Å": 0.97, "bonded": "O to 2 Ru (×2); C to 2 Ru (×2); C to 1 Ru (×3)"}}, "at_the_top": {"bonds_to_the_slab_Å": {"O1–Ru(s)": [2.04, 2.22], "C4–Ru(s)": [2.21, 2.25], "H5–Ru(s)": [1.93], "C6–Ru(s)": [2.05, 2.25], "C7–Ru(s)": [2.36], "C9–Ru(s)": [2.36], "C11–Ru(s)": [2.13], "O13–Ru(s)": [2.0, 2.11]}, "own_bonds_Å": {"O1–C2": 1.46, "C2–C4": 1.51, "C4–C6": 1.43, "C6–C7": 1.48, "C7–C9": 1.44, "C2–C11": 1.52, "C9–C11": 1.45}, "bader_charge_e": -1.91, "bader_charges_e": {"O1": -0.95, "C2": 0.47, "C4": -0.34, "C6": -0.28, "C7": -0.12, "C9": -0.13, "C11": -0.15, "O13": -0.91}, "work_function_eV": {"clean": 4.87, "with_it": 4.63}, "d_band_centre_of_the_bonded_atoms_when_clean_eV": -1.42, "largest_move_of_a_slab_atom_Å": 0.16, "wavenumbers_cm-1": "1640i 109 159 205 233 258 268 303 345 358 429 470 493 503 519 580 646 704 788 797 847 871 922 940 954 1037 1076 1118 1219 1230 1235 1280 1324 1347 1364 2861 3010 3023 3048", "structure_Å": "O1 0.00 0.00 0.75; C2 -0.17 -1.27 1.45; H3 -0.66 -0.99 2.40; C4 -1.05 -2.19 0.64; H5 -2.46 -1.88 1.07; C6 -0.77 -3.59 0.50; C7 0.37 -4.25 1.17; H8 0.18 -5.23 1.62; C9 1.32 -3.36 1.79; H10 2.05 -3.77 2.49; C11 1.18 -1.92 1.73; H12 1.81 -1.36 2.43; O13 -3.80 -1.75 1.35; Ru(s) -0.52 0.16 -1.41; Ru(s) 1.79 0.39 -0.16; Ru(s) -0.24 -2.55 -1.42; Ru(s) -2.56 -1.46 -0.80; Ru(s) -2.29 -4.21 -0.72; Ru(s) 2.24 -4.95 -0.09; Ru(s) 2.19 -2.25 -0.11; Ru(s) -4.75 -0.38 0.05; Ru(s) -4.53 -3.03 0.01"}}, "run_times": ["a search for a fragment's poses with the learned potential PET-MAD (92 atoms): 671 s on 16 vCPUs (Intel Xeon).", "a search for a step's saddles with the learned potential PET-MAD (93 atoms): 2,144 s on 16 vCPUs (Intel Xeon).", "rev-vdW-DF2 search for a saddle and its ends in our DFT code, with the learned potential PET-MAD choosing the steps (93 atoms): 960 s on 16 vCPUs (AMD EPYC).", "rev-vdW-DF2 relaxation of a slab in our DFT code (80 atoms): 45 s on 16 vCPUs (AMD EPYC).", "rev-vdW-DF2 single point on a slab in our DFT code, with a search for lower electronic states, 3 runs (80 to 93 atoms): 29 to 890 s each on 16 vCPUs (AMD EPYC, Intel Xeon).", "r²SCAN+rVV10 single point on a slab in our DFT code, with a search for lower electronic states, 2 runs (80 to 93 atoms): 156 to 612 s each on 16 vCPUs (AMD EPYC, Intel Xeon).", "optB88-vdW single point on a slab in our DFT code, with a search for lower electronic states, 2 runs (80 to 93 atoms): 54 to 198 s each on 16 vCPUs (AMD EPYC, Intel Xeon).", "RPBE single point on a slab in our DFT code, with a search for lower electronic states, 2 runs (80 to 93 atoms): 37 to 64 s each on 16 vCPUs (AMD EPYC, Intel Xeon).", "searches for saddles and their ends with a learned potential, and not DFT (93 atoms): 23 s on one shared H100.", "rev-vdW-DF2 force constants of an adsorbate by finite differences in our DFT code, 3 runs (93 atoms): 539 to 718 s each on 16 vCPUs (AMD EPYC)."]}